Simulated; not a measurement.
{"formula": "Pu5Pt3", "space_group": "P6_3/mcm", "property": "electric field gradients and quadrupole couplings", "method": {"name": "r²SCAN", "program": "dft", "known_error": "These runs use the DFT code's usual PAW data, as the ground state did."}, "notes": ["The gradients are for atoms at rest. Vzz is the tensor's principal value of largest size. A site's number counts its element's sites in the structure's order.", "Spin–orbit coupling is left out, which can move the gradients at and beside Pu and Pt. In our tests it moved some heavy elements' by next to nothing, and Bi's in Bi₂Se₃ by over half.", "We haven't compared a gradient at Pt with measurement, so the known error doesn't cover it.", "The gradients are those of the magnetic state, whose order, uneven filling of the orbitals or slight distortion can give a site a gradient or an asymmetry that the structure's symmetry forbids. Where it makes a site's atoms differ, the largest is given.", "The remaining notes are on the crystal's structure and ground state.", "One compound that might be among its lowest competing phases, Pu₃₁Pt₂₀ (space group I4/mcm, with 102 atoms in its primitive cell), went uncalculated, so the energy above the hull may be too low.", "A partly filled 5f shell has several states in r²SCAN, and a calculation can end in one that is up to 0.1 eV per atom above the lowest, with another gap and another ranking of the magnetic orders. In our tests, r²SCAN's volumes for metals with moments on plutonium ran from 6% too small to 10% too large.", "The ground state's moments on plutonium are the spins alone, without the orbital moments that spin–orbit coupling brings. The real moments on plutonium, and their order, may be quite different, and in many such metals they vanish.", "DFT can miss strong correlation in the 5f bands of plutonium, so the real states at the Fermi level may be quite different.", "r²SCAN can give a metal moments that are too large, or that the real one lacks, and can choose the wrong order."], "caution": "Some of these results are doubtful; see the notes after them.", "values": {"sites": {"Pu1": {"Vzz_1e21_V_per_m2": null}, "Pu2": {"Vzz_1e21_V_per_m2": null}, "Pt": {"Vzz_1e21_V_per_m2": -11.5, "asymmetry": 0.6, "Vzz_axis": "along c"}}}, "structure": {"cell": {"a": 8.629, "c": 6.014}, "sites": [["Pu", "4d", "1/3", "2/3", 0], ["Pu", "6g", 0.2507, 0, 0.25], ["Pt", "6g", 0.6202, 0, 0.25]], "relaxed_in": "r²SCAN", "starting_structure": "a measured one from the Crystallography Open Database"}, "ground_state": {"method": "r²SCAN", "program": "dft", "energy_above_hull_meV_per_atom": 6, "magnetic_order": "antiferromagnetic"}, "notes_on_the_results": {"notes": ["In 10²¹ V/m², Vzz comes out as +35.5 (asymmetry 0.00) at Pu1 and −14.2 (asymmetry 0.84) at Pu2. That isn't given as a value, since the f shell may be partly filled, and this calculation can't be relied on for which of its orbitals are filled.", "By Löwdin's projections in the DFT code, Pt's d orbitals hold 8.85 electrons, and dxy + dx²−y² − (dxz + dyz)/2 − dz² is −0.04, with z along the axis of Vzz. These counts move charge from anions to cations, so they compare only between sites with like neighbours, and to about 0.03 electron. A positive imbalance makes Vzz more positive, but uneven p orbitals, which aren't counted, often outweigh it.", "The gradient at Pt is what is left of large parts that cancel.", "Where the asymmetry is near 1, Vzz's sign and axis say little.", "The remaining notes are on the crystal's structure and ground state.", "In its magnetic order, a distortion shifts atoms by up to 0.01 Å, which is averaged out in the structure that is given.", "Spin–orbit coupling takes the ground state's density of states at the Fermi level from 0.86 to 1.45 per eV per atom. So large a change may come from a sharp peak, and is then unreliable."]}, "run_times": {"this_property": ["r²SCAN single point with electric field gradients (16 atoms, 704 k-points, spin-polarised): 8.2 min on 16 vCPUs (Intel Xeon).", "r²SCAN single point with electric field gradients on a coarser k-mesh as a check (16 atoms, 288 k-points, spin-polarised): 8.8 min on 16 vCPUs (Intel Xeon).", "r²SCAN single point (16 atoms, 288 k-points, spin-polarised): 7.3 min on 16 vCPUs (AMD EPYC).", "Together these used 6.5 vCPU-hours."]}}